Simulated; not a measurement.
{"formula": "K2TlAl3F12", "space_group": "R-3m", "property": "band gap", "method": {"name": "HSE06, without phonons or spin–orbit coupling, but for the values that name the coupling", "program": "dft", "known_error": "In our tests on ten halides of Tl or Pb, HSE06 without spin–orbit coupling missed the measured gap by 0.3 eV on average, either way."}, "notes": ["The change that spin–orbit coupling makes to the gap is from HSE06 made self-consistent with it.", "In our tests on five halides of Tl or Pb, HSE06's gap with the coupling was 0.4 to 1.0 eV narrower than the measured one.", "Coordinates of k are in the reciprocal axes of the conventional cell."], "values": {"band_gap_eV": 6.74, "gap_type": "indirect", "valence_top_at": "zone-boundary point k = (0, 0.5, 1)", "conduction_bottom_at": "zone-boundary point k = (0, 0, 1.5)", "least_direct_gap_eV": 6.84, "least_direct_gap_at": "zone-boundary point k = (0, 0, 1.5)", "band_gap_with_spin_orbit_eV": 6.41, "least_direct_gap_with_spin_orbit_eV": 6.51}, "structure": {"cell": {"a": 7.029, "c": 18.121}, "sites": [["K", "6c", 0, 0, 0.3718], ["Tl", "3a", 0, 0, 0], ["Al", "9d", 0.5, 0, 0.5], ["F", "18h", 0.1255, 0.8745, 0.1521], ["F", "18h", 0.1393, 0.8607, 0.7385]], "relaxed_in": "r²SCAN", "starting_structure": "a calculated one from the Alexandria database"}, "ground_state": {"method": "r²SCAN", "program": "dft", "energy_above_hull_meV_per_atom": 34, "band_gap_eV": 6.02, "band_gap_with_spin_orbit_eV": 5.64, "magnetic_order": "none"}, "run_times": {"this_property": ["HSE06 single point with band energies, 2 runs (18 atoms): 19 s (16 k-points, bands at 2 k-points) and 26 s (25 k-points, bands at 3 k-points) on 16 vCPUs (Intel Xeon).", "HSE06+SOC single point with band energies (18 atoms, 16 k-points, bands at 2 k-points): 2.2 min on 16 vCPUs (Intel Xeon).", "Together these used 48 vCPU-minutes."]}}